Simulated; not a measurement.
{"formula": "Ba2SiSe4", "space_group": "P2_1/m", "property": "point defect", "of": {"defect": "Si vacancy"}, "method": {"name": "r²SCAN+rVV10 supercell at one k-point, searched from several starting structures in PBEsol, corrected for its size, and set against HSE06's band edges", "program": "VASP 6.6.1, with our DFT code for the band edges and the permittivity, and pydefect 0.10.1 for the correction", "known_error": "This sort of defect wasn't checked systematically, but donors' levels deeper than 0.1 eV were 0.4 eV from measured ones on average, and anion vacancies' 0.6 eV, and localised holes were up to 0.8 eV too deep; formation energies were 0.5 eV off for Schottky and Frenkel pairs, nearly all in halides, and a like calculation of neutral oxygen vacancies was 0.8 eV off."}, "notes": ["Charges from +2 to −4 were calculated, in a supercell of 56 atoms whose images lie 11.8 Å apart. There, at one mean-value k-point, away from Γ, VASP relaxed 47 defect structures with PBEsol, and then, with r²SCAN+rVV10, the best at each charge that the defect held. A relaxation stops, often at its first step in the second functional, once it is predicted to gain under 4 meV more in the first or 8 meV in the second, and that gain is counted. One that runs out of steps may have up to 50 meV left. The size correction (after Kumagai and Oba) uses a static permittivity of 10.3 to 18.2 by axis.", "At a charge of −2 or above, the vacancy's holes can bond the anions around it in many ways. So further starting structures brought those anions together, or moved one towards the empty site. The most promising new structures, if any, were also relaxed in r²SCAN+rVV10, and count where it finds them clearly lower. A still lower one isn't ruled out.", "The remaining notes are on the crystal's structure and ground state.", "The gap in r²SCAN+rVV10 is typically 20 to 30% too narrow, by our tests."], "caution": "The crystal's structure or ground state is in some doubt; see the notes after the results.", "structure": {"cell": {"a": 6.878, "b": 7.03, "c": 9.194, "beta": 109.24}, "sites": [["Ba", "2e", 0.2088, 0.25, 0.0415], ["Ba", "2e", 0.2956, 0.25, 0.5813], ["Si", "2e", 0.8007, 0.25, 0.2148], ["Se", "2e", 0.589, 0.25, 0.3595], ["Se", "2e", 0.6444, 0.25, 0.9534], ["Se", "4f", 0.0112, 0.5052, 0.277]], "relaxed_in": "r²SCAN+rVV10", "starting_structure": "a calculated one from the Materials Project"}, "values": {"host_band_gap_eV": 3.25, "stable_charges": [2, 1, 0, -2, -3, -4], "transition_levels": [{"charges": "+2/+1", "above_valence_band_eV": 0.4, "below_conduction_band_eV": 2.85}, {"charges": "+1/0", "above_valence_band_eV": 0.85, "below_conduction_band_eV": 2.4}, {"charges": "0/-2", "above_valence_band_eV": 1.35, "below_conduction_band_eV": 1.9}, {"charges": "-2/-3", "above_valence_band_eV": 2.28, "below_conduction_band_eV": 0.97}, {"charges": "-3/-4", "above_valence_band_eV": 2.34, "below_conduction_band_eV": 0.91, "kind": "hole localised at the defect"}], "formation_energy_with_fermi_level_at_valence_band_top_eV": {"+2": 0.26, "+1": 0.65, "0": 1.5, "-1": 2.99, "-2": 4.19, "-3": 6.47, "-4": 8.81}, "formation_energy_with_fermi_level_in_mid_gap_eV": 0.94, "growth_for_these_energies": {"favours_the_defect": "most", "chemical_potentials_from_elements_at_0_K_eV": {"Si": -2.17}, "in_equilibrium_with": ["solid BaSe from the Materials Project", "solid BaSe₃ from the Materials Project"]}, "opposite_growth": {"chemical_potentials_from_elements_at_0_K_eV": {"Si": 0.0}, "in_equilibrium_with": ["elemental Si"], "adds_to_formation_energy_eV": 2.17}, "unpaired_electrons": {"+2": 0, "+1": 1, "0": 0, "-2": 0, "-3": 1, "-4": 0}, "capture_of_a_carrier": {"charge_before": 0, "captures": "electron", "zero_phonon_line_eV": 1.76, "relaxation_energy_eV": 1.08, "mean_phonon_energy_meV": 19, "huang_rhys_factor": null, "classical_barrier_to_nonradiative_capture_eV": 0.11, "emission_peak_if_radiative_eV": 0.68, "emission_width_at_300_K_eV": 0.57}}, "ground_state": {"method": "r²SCAN+rVV10", "program": "our DFT code", "energy_above_hull_meV_per_atom": 0, "magnetic_order": "none"}, "notes_on_the_results": {"notes": ["Aligned by the mean electrostatic potential, HSE06's valence-band top lies 0.31 eV below r²SCAN+rVV10's, and its conduction-band bottom 0.18 eV above r²SCAN+rVV10's, whose gap is 2.76 eV with the supercell's settings. Unless it is said below, a deep level stays put while those edges move, so its depth changes by that edge's shift.", "The level (0/−2) takes more than one electron at once (negative U), and there the charge −1 lies 0.14 eV higher. At the level (−3/−4) the hole is localised on a pair of Se that were 4.04 Å apart. Its energy is taken from the orbital that it empties, in the distorted cell with that orbital filled, since r²SCAN would spread it out, and moves with the valence-band top from r²SCAN to HSE06.", "At a charge of −4, its 4 nearest Se (at first 2.26 to 2.29 Å away) move by 0.1 to 0.6 Å outwards. At a charge of −2, its 4 nearest Se (at first 2.26 to 2.29 Å away) move by up to 0.4 Å outwards and 0.4 Å inwards, and two Se have formed a bond of 2.42 Å. At a charge of 0, one Se atom nearby moves 1.5 Å towards the site, and then has 2 Se at 2.36 Å. At a charge of +1, with one unpaired electron and 84% of the atoms' spin on three Se, one Se atom nearby moves 2.1 Å, into the empty site, and then has 3 Se at 2.39 to 2.55 Å. At a charge of +2, one Se atom nearby moves 2.4 Å, into the empty site, and then has 2 Se at 2.34 to 2.48 Å, while one other Se atom moves 1.7 Å, and 4 atoms have between them formed 3 Se–Se bonds of 2.32 to 2.48 Å. At a charge of −3 the defect has the localised hole. It is shared by two Se, which close from 4.04 to 3.48 Å and hold 40% and 36% of its orbital.", "At a charge of 0 the defect can capture an electron from the conduction-band bottom, which frees 1.76 eV. The atoms then move, by 16.0 amu^½ Å in mass-weighted distance, and give 1.08 eV to phonons, so the emission peaks at 0.68 eV. Of that relaxation, 0.18 eV is the correction for the cell's size, mostly for the ions' polarisation beyond it. The motion and its forces are only those within the cell. By the forces that set off that motion, the phonons' mean energy is 19 meV, and so the Huang–Rhys factor is 57. That makes the band 0.34 eV wide at half its height in the cold, and 0.57 eV at 300 K. The two states' parabolas cross 0.11 eV up, which is the classical barrier to capture without light. Any error in HSE06's gap passes into these energies. This capture is at the level (0/−1), 1.49 eV above the valence-band top and 1.76 eV below the conduction-band bottom. That isn't among the levels above, since the state at a charge of −1 misses being stable by 0.14 eV where it comes nearest. In that state, with one unpaired electron and 88% of the atoms' spin on two Se, one Se atom nearby moves 1.0 Å towards the site, and then has 1 Se at 2.38 Å. Stiff modes rule the phonons' mean energy, and far softer ones the atoms' motion, so that Huang–Rhys factor can't be trusted. The electron is taken from its band's edge, though by this method it first traps itself in this crystal, by 0.41 eV, which would lower the zero-phonon line by as much. In our tests in GaN, this method's emission peaks were 0.15 to 0.9 eV too low.", "By this method a hole also traps itself in the perfect crystal, by 0.23 eV, so no more than the rest of its depth binds it to the defect.", "With the Fermi level less than 1.15 eV below the conduction-band bottom its energy is below zero, so it would form until it had pushed the Fermi level back.", "The size correction reaches 2.5 eV, so the energy at a charge of −4 is less sure. The charge −3 is stable by only 0.03 eV, which is within this method's error, so it may not be stable at all. At a charge of +1 it has in effect become Se on Si's site beside a vacancy of Se. No barrier to that change was calculated, so a plain vacancy may persist, with other levels. Only the nearest neighbours are listed, so longer bonds may be left out. HSE06 often makes so wide a gap too narrow, by a few tenths of an eV or, in the widest, by over 2 eV, so levels may lie further from one edge or both than is given, and one just inside the true gap may be missed. The edges' error also passes into the formation energies of charged states, and of those with a shallow or localised carrier.", "The remaining notes are on the crystal's structure and ground state.", "Learned potentials relaxed some other structures of this formula and put them higher, and DFT didn't calculate them, so one may still be lower."]}, "run_times": {"this_property": ["Our DFT code, r²SCAN single point, 2 runs (14 atoms): 5 s (24 k-points) and 21 s (96 k-points) on 4 vCPUs.", "Our DFT code, r²SCAN single point with band energies, 4 runs (14 atoms): from 14 s (24 k-points, bands at 11 k-points) to 31 s (24 k-points, bands at 75 k-points) on 4 vCPUs, summing to 90 s.", "Our DFT code, HSE06 single point with band energies (14 atoms, 24 k-points, bands at 1 k-point): 2.8 min on 16 vCPUs (AMD EPYC).", "Our DFT code, r²SCAN DFPT Γ-point phonons, permittivity and Born charges with their ground state (14 atoms, 36 k-points, 96-point k-mesh for the density and further k-points of its own for the field's response): 2.9 min on 16 vCPUs (AMD EPYC).", "pydefect, finite-size charge corrections, 50 runs: 2 to 6 s each on 4 vCPUs, summing to 2.2 min.", "Its runs, timed or not, include those on the perfect crystal, and any on an element, but not those behind its hull of competing phases."]}}